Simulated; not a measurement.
{"formula": "YCmV2O8", "space_group": "I-4m2", "property": "band gap", "method": {"name": "HSE06, without phonons or spin–orbit coupling, but for the values that name the coupling", "program": "dft", "known_error": "We have no test on such magnets, and in our tests on four magnetic dioxides of actinides HSE06 missed the measured gap by 0.3 eV on average."}, "notes": ["That is with the moments along c, and is only an estimate, since a magnet's band edges may be other states in the two methods.", "The remaining notes are on the crystal's structure and ground state.", "Nearly all the compounds of Cm from which the hull is built are copies of like elements' compounds, so a missing competing phase is likelier than usual.", "r²SCAN can choose the wrong magnetic order, or give one to a crystal that really has none."], "caution": "The crystal's structure or ground state is in some doubt; see the notes after the results.", "structure": {"cell": {"a": 7.218, "c": 6.345}, "sites": [["Y", "2a", 0, 0, 0], ["Cm", "2c", 0, 0.5, 0.25], ["V", "2b", 0, 0, 0.5], ["V", "2d", 0, 0.5, 0.75], ["O", "8i", 0.18, 0, 0.6745], ["O", "8i", 0.315, 0, 0.0815]], "relaxed_in": "r²SCAN", "starting_structure": "a guess, made by putting other elements into another crystal's structure, with its cell estimated from like compounds, by learned potentials and a fit to DFT's volumes"}, "values": {"band_gap_eV": 4.04, "gap_type": "direct", "valence_top_at": "Γ", "conduction_bottom_at": "Γ", "least_direct_gap_eV": 4.04, "band_gap_with_spin_orbit_eV": 3.26}, "ground_state": {"method": "r²SCAN", "program": "dft", "energy_above_hull_meV_per_atom": 5, "band_gap_eV": 2.48, "band_gap_with_spin_orbit_eV": 1.7, "magnetic_order": "ferromagnetic", "kind_of_order_is_decided_in_this_method": false}, "notes_on_the_results": {"notes": ["Both edges belong to the majority spin.", "The gap with spin–orbit coupling is HSE06's, less the 0.78 eV that the coupling takes from the gap in r²SCAN on this structure.", "The remaining notes are on the crystal's structure and ground state.", "The magnetic order is undecided, since the lowest states are too close to rank with confidence.", "The gap depends on the order: in r²SCAN and on the same k-points, another state, with opposed spins and no net moment, has a gap that is 0.10 eV wider."]}, "run_times": {"this_property": ["HSE06 single point with band energies (12 atoms, 45 k-points, bands at 5 k-points, spin-polarised): 6.2 min on 16 vCPUs (AMD EPYC)."]}}